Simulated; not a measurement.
{"step": "COH* → OH* + C*", "face": "C54-TiSi₂(111)", "about": "Part of a network of reactions for the thermal atomic layer deposition of TiSi2 on itself. The slab was cut from the crystal at rev-vdW-DF2's lattice (a = 4.805, b = 8.267, c = 8.541 Å), and is 6.9 Å thick, with its lowest 42% of atoms held and Si outermost. In rev-vdW-DF2 it had the lowest surface energy of 26 endings of 9 low-index faces that aren't polar, each in its smallest cell, at chemical potentials midway between those of the film's equilibria with its two neighbouring solids. In rev-vdW-DF2's tests of this slab with Cl, CO and an adatom, a finer k-mesh than the energies' moved an energy of adsorption by up to 0.01 eV (1.1%), a wider cell (where the site was the same) by 0.006 eV (0.5%), and more held layers by 0.04 eV (3.5%), where the percentages are of those energies' mean size. The film is taken to be this form of the crystal, though it may grow in another, or be amorphous.", "method": "Plane-wave PAW DFT in our DFT code. rev-vdW-DF2 made the structures and vibrations, from starts that learned potentials proposed, and r²SCAN+rVV10, optB88-vdW and RPBE are single points on those structures. optB88-vdW is close kin to rev-vdW-DF2, so their agreement shows little, and RPBE has no dispersion, so it binds large fragments too weakly. A star marks what is adsorbed. Each fragment is alone in its cell on a clean face, where a film that grows is crowded and rough. Energies are electronic, with no zero-point energy unless they say so. The slab is Ti24Si48, with its lowest 30 atoms held, in a cell of 1.36 nm² by 22.5 Å, with a dipole correction. Its k-mesh is 2×2 shifted for structures and 3×3 for energies, which are extrapolated from a Gaussian smearing of 0.2 eV. Each energy had a search for lower electronic states. rev-vdW-DF2's also tested for a magnet, and the other methods have spin only where it found one. Wavenumbers are with the slab held still, so by the reduced mass the stretch of a bond to one of its atoms is too low, by up to about half where that atom is much the lighter. Reactants and products are each at their lowest found, and apart, from runs that aren't among those timed here. Atoms count as bonded within 1.22 times the sum of their covalent radii plus 0.1 Å, and hollows of different stacking aren't told apart.", "search": "The learned potential PET-MAD began 18 scans and 40 guesses with the bonds half made, and refined the lowest, which it also tried at 24 other places. Another learned potential climbed from 32 copies of the lowest tops. DFT tried 2 of the lowest paths, and a lower one may exist. Moves between sites and conformers are taken to be faster than the step. One calculator jumped between all these structures, which is the likely cause of any warning on its trajectory's energy.", "known_errors": ["Against 15 barriers of small molecules on Ru, Rh, Ir and NiAl, derived from measurements (three are those of functionals that match molecular beams, one of them RPBE), the mean absolute error was 0.41 eV (46% of the mean size) in rev-vdW-DF2, 0.50 (55%) in r²SCAN+rVV10, 0.35 (39%) in optB88-vdW and 0.16 (18%) in RPBE. On average rev-vdW-DF2 put the 7 from the gas 0.56 eV (77%) too low, the 5 splittings on the surface 0.29 eV (31%) too low and the 3 recombinations 0.28 eV (22%) too high. In rev-vdW-DF2, 29 differences between them of over 0.2 eV (0.87 on average) were 58% off, and 86% had the right sign. So rev-vdW-DF2 missed our pass mark (0.2 eV and 25%, with differences under 50% off and 85% right in sign). RPBE met it. Trends between faces are barely tested. No measured case had a halogen, a precursor or a large ligand, or was on Mo or a silicide.", "A random 162 steps were searched again on PET-MAD alone, about three times as hard and from another seed. In rev-vdW-DF2 its top was over 0.1 eV lower (about 14% of a typical barrier) in 24, and that much higher in 11. Only 10 of the lower ones were converged saddles that lead to the products, and those were at most 0.5 eV lower.", "As a test of the program alone, VASP made r²SCAN+rVV10 single points on the same structures for 1099 steps of smaller fragments without spin. Its barriers differed from our DFT code's by a mean 0.004 eV (0.6% of their mean size), and by at most 0.03."], "outcome": "The top is a saddle that was converged on DFT's forces, with a negative curvature along its mode. DFT relaxations from its two sides gave the structures before and after it. Those could stop at 0.05 eV/Å, so either may be a shelf and no true minimum.", "top_above_the_reactants_eV": {"rev-vdW-DF2": 0.24, "r²SCAN+rVV10": 0.27, "optB88-vdW": 0.2, "RPBE": 0.27, "range": "0.07 eV, 29% of their mean size (0.07 eV without RPBE)"}, "reaction_energy_eV": {"rev-vdW-DF2": -1.57, "r²SCAN+rVV10": -1.68, "optB88-vdW": -1.64, "RPBE": -1.45, "range": "0.23 eV, 15% of their mean size (0.11 eV without RPBE)", "signs": "agree"}, "rates": {"about": "By transition-state theory, at kT/h over the highest in free energy of the top and the two sides, with no tunnelling, diffusion or count of equivalent paths. Where two fragments meet, a constant is per site, and is to be multiplied by both coverages. The adsorbate's atoms vibrate harmonically on a rigid slab, with imaginary modes and those under 50 cm⁻¹ raised to that, which understates the entropy of what is loosely bound.", "°C": [200, 300, 400], "forward": {"rev-vdW-DF2_zero_point_change_to_the_top_eV": -0.02, "rev-vdW-DF2_prefactor_over_the_top_at_300_°C_per_s": "2.8e+12", "log10_rate_constant_per_s": {"rev-vdW-DF2": [10.1, 10.5, 10.8], "r²SCAN+rVV10": [9.7, 10.2, 10.6], "optB88-vdW": [10.5, 10.8, 11.1], "RPBE": [9.8, 10.2, 10.6], "range": [0.8, 0.6, 0.5], "range_without_RPBE": [0.8, 0.6, 0.5]}}, "backward": {"rev-vdW-DF2_zero_point_change_to_the_top_eV": -0.02, "rev-vdW-DF2_prefactor_over_the_top_at_300_°C_per_s": "5.9e+12", "log10_rate_constant_per_s": {"rev-vdW-DF2": [-6.3, -3.0, -0.6], "r²SCAN+rVV10": [-7.8, -4.2, -1.7], "optB88-vdW": [-6.7, -3.2, -0.8], "RPBE": [-5.4, -2.2, 0.0], "range": [2.4, 2.0, 1.7], "range_without_RPBE": [1.5, 1.2, 1.1]}}}, "in_rev-vdW-DF2": {"apart": {"COH*": "C to 2 Si and 2 Ti", "C*": "C to 3 Si and 2 Ti", "OH*": "O to 1 Si and 1 Ti"}, "along_the_path": {"before": {"eV_against_the_top_on_the_structures_mesh": -0.24, "parting_C1–O2_Å": 1.42, "bonded": "C to 2 Si and 2 Ti"}, "top": {"eV_against_the_top_on_the_structures_mesh": 0.0, "parting_C1–O2_Å": 1.72, "bonded": "C to 2 Si and 2 Ti; O to 1 Si"}, "after": {"eV_against_the_top_on_the_structures_mesh": -1.7, "parting_C1–O2_Å": 2.9, "bonded": "C to 2 Si and 2 Ti; O to 1 Si"}}, "at_the_top": {"bonds_to_the_slab_Å": {"C1–Si(s)": [1.83, 1.92], "C1–Ti(s)": [2.1, 2.16], "O2–Si(s)": [1.92]}, "own_bonds_Å": {"C1–O2": 1.72, "O2–H3": 0.98}, "bader_charge_e": -2.17, "bader_charges_e": {"C1": -1.66, "O2": -1.06, "H3": 0.55}, "work_function_eV": {"clean": 4.68, "with_it": 4.6}, "d_band_centre_of_the_bonded_atoms_when_clean_eV": 1.08, "largest_move_of_a_slab_atom_Å": 0.34, "wavenumbers_cm-1": "306i 146 328 402 438 731 757 907 3503", "structure_Å": "C1 0.00 0.00 0.01; O2 0.12 0.64 1.59; H3 1.09 0.71 1.76; Ti(s) 1.18 0.60 -1.69; Ti(s) -1.85 -0.13 -0.99; Si(s) 0.14 -1.72 -0.59; Si(s) -0.41 1.86 0.21"}}, "notes_on_the_results": {"doubts": ["C* moves an atom of the slab by 1.31 Å, so it doesn't simply lie on the face as that was cut."]}, "run_times": ["a search for a fragment's poses with the learned potential PET-MAD (75 atoms): 150 s on 16 vCPUs (AMD EPYC).", "a search for a step's saddles with the learned potential PET-MAD (75 atoms): 796 s on 16 vCPUs (Intel Xeon).", "rev-vdW-DF2 search for a saddle and its ends in our DFT code, with the learned potential PET-MAD choosing the steps (75 atoms): 606 s on 16 vCPUs (AMD EPYC).", "rev-vdW-DF2 relaxation of a slab in our DFT code (72 atoms): 25 s on 16 vCPUs (AMD EPYC).", "rev-vdW-DF2 single point on a slab in our DFT code, with a search for lower electronic states, 3 runs (72 to 75 atoms): 15 to 413 s each on 16 vCPUs (AMD EPYC, Intel Xeon).", "r²SCAN+rVV10 single point on a slab in our DFT code, with a search for lower electronic states, 2 runs (72 to 75 atoms): 68 to 239 s each on 16 vCPUs (AMD EPYC, Intel Xeon).", "optB88-vdW single point on a slab in our DFT code, with a search for lower electronic states, 2 runs (72 to 75 atoms): 23 to 35 s each on 16 vCPUs (AMD EPYC).", "RPBE single point on a slab in our DFT code, with a search for lower electronic states, 2 runs (72 to 75 atoms): 26 to 31 s each on 16 vCPUs (AMD EPYC).", "searches for saddles and their ends with a learned potential, and not DFT (75 atoms): 5 s on one shared H100.", "rev-vdW-DF2 force constants of an adsorbate by finite differences in our DFT code (75 atoms): 1,181 s on 16 vCPUs (Intel Xeon)."]}